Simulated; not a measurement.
{"series": "recombinative desorption, as the crystal changes (reaction: Cl* + H* → HCl(g); face: (001)-2×1; cover of the other sites: H; site: two neighbouring top atoms that aren't dimerised; strain: strained by +1.5% in its plane)", "what_changes": "the crystal", "about": "These values are gathered from the members' own records, and the series may have further members that aren't given here. A pair of members is compared in the methods that have both. The methods disagree on it if two put it in opposite orders, each by more than any stated margin, and it's otherwise too close to tell if one is within that margin. Signs are counted likewise. A percentage is null where the mean size is within the margin. Agreement between methods doesn't show that they're right.", "quantities": [{"quantity": "the barrier from the lowest earlier minimum on the surface to the saddle, in eV", "methods_and_checks": ["Plane-wave PAW DFT on slabs in the DFT code, with no zero-point terms. A learned potential proposed the structures, r²SCAN+rVV10 converged them, and any other method is a single point on those. This sort of step missed our check against measurements. Against 6 measured barriers to the desorption of H₂ from Si, Ge and diamond, and of HCl and HBr from Ge, with zero-point terms added and the lowest of our mechanisms for each, r²SCAN+rVV10 was off by 0.33 eV on average (15% of their mean size), and too high in 4. On the same structures the error was 0.34 eV (15%) in HSE06-D3(BJ), 0.43 eV (19%) in rev-vdW-DF2, 0.49 eV (21%) in RPBE. Of 8 differences over 0.3 eV between those cases, r²SCAN+rVV10 had the right sign in 8, and was off by 0.63 eV (39%) on average. Most of the references rest on desorption peaks with an assumed prefactor, and are uncertain by about 15%. The largest misses, on diamond, are each for one mechanism. RPBE has no dispersion term, so can put a state that dispersion binds, as it does a large adsorbed molecule, far too high. The methods' agreement is therefore also counted without it. A value “on a cluster” is a hybrid's on the slab, corrected to the named method on a cluster that is cut from it, and so isn't independent of that hybrid's."], "members": [{"member": "Ge, with one atom from each of two neighbouring top atoms that aren't dimerised (GeH–Cl and GeH–H)", "r²SCAN+rVV10": 1.95, "HSE06-D3(BJ)": 2.01, "rev-vdW-DF2": 1.7, "RPBE": 1.7, "ωB97M-V on a cluster": 2.28}, {"member": "Si, with one atom from each of two neighbouring top atoms that aren't dimerised (SiH–Cl and SiH–H)", "r²SCAN+rVV10": 2.14, "CCSD(T) on a cluster": 2.41, "HSE06-D3(BJ)": 2.22, "rev-vdW-DF2": 1.99, "RPBE": 2.04, "ωB97M-V": 2.41}], "agreement": {"margin": 0.03, "all methods but RPBE and ωB97M-V on a cluster and CCSD(T) on a cluster": {"on_each_member's_sign": {"agree": 2, "disagree": 0}, "on_each_pair's_order": {"agree": 1, "disagree": 0}}, "all methods": {"on_each_member's_sign": {"agree": 2, "disagree": 0}, "on_each_pair's_order": {"agree": 1, "disagree": 0}}, "HSE06-D3(BJ) against r²SCAN+rVV10": {"on_each_member's_sign": {"agree": 2, "disagree": 0}, "on_each_pair's_order": {"agree": 1, "disagree": 0}, "mean_difference": 0.07, "mean_absolute_difference_as_percent_of_the_mean_size": 3.4, "mean_absolute_difference_in_changes_between_members_as_percent_of_their_mean_size": 10.5}, "rev-vdW-DF2 against r²SCAN+rVV10": {"on_each_member's_sign": {"agree": 2, "disagree": 0}, "on_each_pair's_order": {"agree": 1, "disagree": 0}, "mean_difference": -0.2, "mean_absolute_difference_as_percent_of_the_mean_size": 9.8, "mean_absolute_difference_in_changes_between_members_as_percent_of_their_mean_size": 52.6}, "RPBE against r²SCAN+rVV10": {"on_each_member's_sign": {"agree": 2, "disagree": 0}, "on_each_pair's_order": {"agree": 1, "disagree": 0}, "mean_difference": -0.175, "mean_absolute_difference_as_percent_of_the_mean_size": 8.6, "mean_absolute_difference_in_changes_between_members_as_percent_of_their_mean_size": 78.9}}}, {"quantity": "the largest rise on the whole way from the reactants to the products, any desorption included, in eV", "methods_and_checks": ["Plane-wave PAW DFT on slabs in the DFT code, with no zero-point terms. A learned potential proposed the structures, r²SCAN+rVV10 converged them, and any other method is a single point on those. This sort of step missed our check against measurements. Against 6 measured barriers to the desorption of H₂ from Si, Ge and diamond, and of HCl and HBr from Ge, with zero-point terms added and the lowest of our mechanisms for each, r²SCAN+rVV10 was off by 0.33 eV on average (15% of their mean size), and too high in 4. On the same structures the error was 0.34 eV (15%) in HSE06-D3(BJ), 0.43 eV (19%) in rev-vdW-DF2, 0.49 eV (21%) in RPBE. Of 8 differences over 0.3 eV between those cases, r²SCAN+rVV10 had the right sign in 8, and was off by 0.63 eV (39%) on average. Most of the references rest on desorption peaks with an assumed prefactor, and are uncertain by about 15%. The largest misses, on diamond, are each for one mechanism. RPBE has no dispersion term, so can put a state that dispersion binds, as it does a large adsorbed molecule, far too high. The methods' agreement is therefore also counted without it. A value “on a cluster” is a hybrid's on the slab, corrected to the named method on a cluster that is cut from it, and so isn't independent of that hybrid's."], "members": [{"member": "Ge, with one atom from each of two neighbouring top atoms that aren't dimerised (GeH–Cl and GeH–H)", "r²SCAN+rVV10": 1.95, "HSE06-D3(BJ)": 2.01, "rev-vdW-DF2": 1.7, "RPBE": 1.7, "ωB97M-V on a cluster": 2.28}, {"member": "Si, with one atom from each of two neighbouring top atoms that aren't dimerised (SiH–Cl and SiH–H)", "r²SCAN+rVV10": 2.14, "CCSD(T) on a cluster": 2.41, "HSE06-D3(BJ)": 2.22, "rev-vdW-DF2": 1.99, "RPBE": 2.04, "ωB97M-V": 2.41}], "agreement": {"margin": 0.03, "all methods but RPBE and ωB97M-V on a cluster and CCSD(T) on a cluster": {"on_each_member's_sign": {"agree": 2, "disagree": 0}, "on_each_pair's_order": {"agree": 1, "disagree": 0}}, "all methods": {"on_each_member's_sign": {"agree": 2, "disagree": 0}, "on_each_pair's_order": {"agree": 1, "disagree": 0}}, "HSE06-D3(BJ) against r²SCAN+rVV10": {"on_each_member's_sign": {"agree": 2, "disagree": 0}, "on_each_pair's_order": {"agree": 1, "disagree": 0}, "mean_difference": 0.07, "mean_absolute_difference_as_percent_of_the_mean_size": 3.4, "mean_absolute_difference_in_changes_between_members_as_percent_of_their_mean_size": 10.5}, "rev-vdW-DF2 against r²SCAN+rVV10": {"on_each_member's_sign": {"agree": 2, "disagree": 0}, "on_each_pair's_order": {"agree": 1, "disagree": 0}, "mean_difference": -0.2, "mean_absolute_difference_as_percent_of_the_mean_size": 9.8, "mean_absolute_difference_in_changes_between_members_as_percent_of_their_mean_size": 52.6}, "RPBE against r²SCAN+rVV10": {"on_each_member's_sign": {"agree": 2, "disagree": 0}, "on_each_pair's_order": {"agree": 1, "disagree": 0}, "mean_difference": -0.175, "mean_absolute_difference_as_percent_of_the_mean_size": 8.6, "mean_absolute_difference_in_changes_between_members_as_percent_of_their_mean_size": 78.9}}}, {"quantity": "the reaction energy, in eV", "methods_and_checks": ["Plane-wave PAW DFT on slabs in the DFT code, with no zero-point terms. A learned potential proposed the structures, r²SCAN+rVV10 converged them, and any other method is a single point on those. This sort of step missed our check against measurements. Against 6 measured barriers to the desorption of H₂ from Si, Ge and diamond, and of HCl and HBr from Ge, with zero-point terms added and the lowest of our mechanisms for each, r²SCAN+rVV10 was off by 0.33 eV on average (15% of their mean size), and too high in 4. On the same structures the error was 0.34 eV (15%) in HSE06-D3(BJ), 0.43 eV (19%) in rev-vdW-DF2, 0.49 eV (21%) in RPBE. Of 8 differences over 0.3 eV between those cases, r²SCAN+rVV10 had the right sign in 8, and was off by 0.63 eV (39%) on average. Most of the references rest on desorption peaks with an assumed prefactor, and are uncertain by about 15%. The largest misses, on diamond, are each for one mechanism. RPBE has no dispersion term, so can put a state that dispersion binds, as it does a large adsorbed molecule, far too high. The methods' agreement is therefore also counted without it. A value “on a cluster” is a hybrid's on the slab, corrected to the named method on a cluster that is cut from it, and so isn't independent of that hybrid's."], "members": [{"member": "Ge, with one atom from each of two neighbouring top atoms that aren't dimerised (GeH–Cl and GeH–H)", "r²SCAN+rVV10": 0.59, "HSE06-D3(BJ)": 0.6, "rev-vdW-DF2": 0.51, "RPBE": 0.16, "ωB97M-V on a cluster": 0.62}, {"member": "Si, with one atom from each of two neighbouring top atoms that aren't dimerised (SiH–Cl and SiH–H)", "r²SCAN+rVV10": 0.98, "CCSD(T) on a cluster": 0.98, "HSE06-D3(BJ)": 0.96, "rev-vdW-DF2": 0.92, "RPBE": 0.47, "ωB97M-V": 1.06}], "agreement": {"margin": 0.03, "all methods but RPBE and ωB97M-V on a cluster and CCSD(T) on a cluster": {"on_each_member's_sign": {"agree": 2, "disagree": 0}, "on_each_pair's_order": {"agree": 1, "disagree": 0}}, "all methods": {"on_each_member's_sign": {"agree": 2, "disagree": 0}, "on_each_pair's_order": {"agree": 1, "disagree": 0}}, "HSE06-D3(BJ) against r²SCAN+rVV10": {"on_each_member's_sign": {"agree": 2, "disagree": 0}, "on_each_pair's_order": {"agree": 1, "disagree": 0}, "mean_difference": -0.005, "mean_absolute_difference_as_percent_of_the_mean_size": 1.9, "mean_absolute_difference_in_changes_between_members_as_percent_of_their_mean_size": 7.7}, "rev-vdW-DF2 against r²SCAN+rVV10": {"on_each_member's_sign": {"agree": 2, "disagree": 0}, "on_each_pair's_order": {"agree": 1, "disagree": 0}, "mean_difference": -0.07, "mean_absolute_difference_as_percent_of_the_mean_size": 8.9, "mean_absolute_difference_in_changes_between_members_as_percent_of_their_mean_size": 5.1}, "RPBE against r²SCAN+rVV10": {"on_each_member's_sign": {"agree": 2, "disagree": 0}, "on_each_pair's_order": {"agree": 1, "disagree": 0}, "mean_difference": -0.47, "mean_absolute_difference_as_percent_of_the_mean_size": 59.9, "mean_absolute_difference_in_changes_between_members_as_percent_of_their_mean_size": 20.5}}}]}